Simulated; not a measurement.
{"formula": "BaSrLaNbO6", "space_group": "P222", "property": "refractive index and optical absorption", "method": {"name": "r²SCAN by independent particles, moved to HSE06's gap, without excitons, local fields, phonons or spin–orbit coupling", "program": "dft", "known_error": "In our tests on 54 crystals with direct gaps over 1.2 eV, it missed the refractive index measured below the gap by 3% on average, while Abbe numbers were about a quarter too high, and absorption near the edge was often only half the measured."}, "notes": ["r²SCAN misplaces the f levels of La, so the transitions from or to them are unreliable.", "The onsets share the error of HSE06's gap. In our tests on 35 oxides of early transition metals to which it gave over 4 eV, HSE06's gap was always wider than the measured one, mostly an edge of absorption, by 1.0 eV on average.", "The remaining notes are on the crystal's structure and ground state.", "In a wide-gap oxide of Ti, V, Nb, Ta, Mo or W, the gap in r²SCAN is typically 0 to 15% below the measured edge of absorption, by our tests."], "structure": {"cell": {"a": 8.595, "b": 8.589, "c": 8.534}, "sites": [["Ba", "1a", 0, 0, 0], ["Ba", "1b", 0.5, 0, 0], ["Ba", "1c", 0, 0.5, 0], ["Ba", "1g", 0, 0.5, 0.5], ["Sr", "1d", 0, 0, 0.5], ["Sr", "1e", 0.5, 0.5, 0], ["Sr", "1f", 0.5, 0, 0.5], ["Sr", "1h", 0.5, 0.5, 0.5], ["La", "4u", 0.2519, 0.251, 0.2507], ["Nb", "4u", 0.2533, 0.2488, 0.745], ["O", "4u", 0.0241, 0.2713, 0.7851], ["O", "4u", 0.2036, 0.207, 0.5208], ["O", "4u", 0.2406, 0.022, 0.7927], ["O", "4u", 0.2738, 0.4775, 0.7006], ["O", "4u", 0.2968, 0.2905, 0.9741], ["O", "4u", 0.4795, 0.2244, 0.6972]], "relaxed_in": "r²SCAN", "starting_structure": "a calculated one from the Materials Project"}, "values": {"refractive_index_at_long_wavelengths": 2.04, "electronic_permittivity": 4.14, "refractive_index_at_589_nm": 2.08, "refractive_index_at_589_nm_by_polarisation": {"along a": 2.09, "along b": 2.09, "along c": 2.08}, "birefringence_at_long_wavelengths": 0.006, "birefringence_at_589_nm": 0.006, "abbe_number": 30, "onset_of_direct_absorption_at_1_per_μm_eV": 4.9, "onset_above_band_gap_eV": 0.25, "onset_of_direct_absorption_at_10_per_μm_eV": 5.35, "direct_absorption_at_589_nm_per_μm": 0, "efficiency_of_an_ideal_solar_cell_0.5_μm_thick_by_direct_absorption_percent": 0.0}, "ground_state": {"method": "r²SCAN", "program": "dft", "energy_above_hull_meV_per_atom": 38, "magnetic_order": "none"}, "notes_on_the_results": {"notes": ["Every transition is moved up by 0.98 eV, which makes the least direct gap 4.65 eV, as in HSE06. That is also its band gap.", "The transition across r²SCAN's least direct gap, at Γ, is forbidden or nearly so: its Kane energy 2|p|²/m is under 0.01 eV. The first transition at that point whose mean Kane energy is 1 eV or more lies 0.46 eV higher.", "The polarisations' onsets lie close together: their spread, from where one reaches 1 per μm to where all do, is 0.06 eV.", "Up to 12 eV, the mean ε₂, smoothed by 0.1 eV, has peaks of 6.9 at 6.1 eV, 5.0 at 8.6 eV and 4.6 at 10.3 eV."]}, "run_times": {"this_property": ["HSE06 single point with band energies (40 atoms, 3×3×3 k-mesh, bands at 9 k-points): 3.0 min on 32 vCPUs (Intel Xeon).", "r²SCAN single point with independent-particle optics (40 atoms, 36 k-points, 397 bands, k·p interpolation between the k-points): 3.6 min on 16 vCPUs (Intel Xeon).", "r²SCAN single point with independent-particle optics (40 atoms, 36 k-points, 1 k-point for the optics, 180 empty bands): 83 s on 16 vCPUs (Intel Xeon).", "Together these used 3.0 vCPU-hours."]}}